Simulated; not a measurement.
{"molecule": "Mg(EtCp)2", "what": "The cross section and rate for the ionisation of bis(ethylcyclopentadienyl)magnesium by electrons, with its polarisability, in the gas", "formula": "C14H18Mg", "ligands": {"EtCp": "ethylcyclopentadienyl"}, "about": "Each species is calculated as one molecule in vacuum, in its lowest form found. Molecules are chosen to fill series, and some have never been made.", "series": ["The ions of M(EtCp)2, in the gas", "The ions of Mg(EtCp)X, in the gas", "The ions of MgX2, in the gas", "The ions of Mg(EtCp)₂₋ₙFₙ, in the gas", "The ions of Mg(EtCp)₂₋ₙ(NH2)ₙ, in the gas", "The ions of Mg(EtCp)₂₋ₙ(OH)ₙ, in the gas"], "method": {"structure": "The lowest form found of the neutral, a singlet, from starts that the learned potential OrbMol-v2 proposed. It was relaxed in ωB97X-D3(BJ), in PySCF.", "cross_section": "The binary-encounter-Bethe (BEB) model of Kim and Rudd (Phys. Rev. A 50, 3954), a formula with no fitted constant, on the binding and kinetic energies of Hartree–Fock orbitals from PySCF 2.15.1. Those are in def2-TZVP. The level with the largest share (100%) of the orbital that ωB97X-D3(BJ)'s ion lacks is moved to ωB97M-V's vertical ionisation energy, as is any that lies above that, and the others keep Hartree–Fock's energies, which are often too deep. The rates depend strongly on those levels, so they're rougher than the peak. It's the total over all the ions that a collision gives, but leaves out excitation followed by autoionisation. Orbitals of like energies are listed together. Atoms beyond Ne have that basis uncontracted, and SBKJC core potentials, after Huo and Kim (Chem. Phys. Lett. 319, 576). Ionisation from those cores is left out.", "on_G₀W₀'s_levels": "The same sum, on ωB97X-D3(BJ)'s orbitals in that basis, with their binding energies from PySCF's G₀W₀ (density-fitted, by analytic continuation), and with no level moved. Each estimates a band of the photoelectron spectrum, without spin–orbit coupling, though beyond about 20 eV a real band often breaks up into satellites. Levels that DFT puts deeper than 40 eV only keep DFT's energies, and are marked so. A level's make-up is Löwdin's, in the free atoms' orbitals.", "dipole_and_polarisability": "ωB97M-V without its VV10 term, in PySCF, with all electrons in x2c-TZVPPall and diffuse functions. The polarisability is the electronic part alone, from the dipole in small static fields."}, "checks_against_measurements": ["On 13 measured peak cross sections of main-group molecules (etchants, CO2 and halides of Si, Ga, Ge and Sn), BEB on Hartree–Fock's levels is off by a mean of 1.54 Å² (20.6%), and it misses the limits that were set beforehand (20% in values, 50% in their differences, and 85% of those with the right sign). Its mean signed error is -9.8%, and its largest is 3.71 Å². Its differences between related molecules are 38% off, and 10 of the 11 that are clearly not zero have the right sign. On those 13, BEB on G₀W₀'s levels is off by 22.7%, and misses the limits too. On 7 more (alcohols, oxides of nitrogen and C2H2), which are too few to judge, the two are off by 12.5% and 20.6%, or 16.1% and 19.5% with a rough value for SiMe4.", "The rates, and the cross sections away from the peak, aren't checked.", "On 240 measured photoelectron bands up to 20 eV, of 50 small closed-shell molecules with no metal (matched in order), G₀W₀ is off by a mean of 0.24 eV (1.6%) and at most 1.0 eV, which passes the limit of 3% that was set beforehand. On 58 measured first bands of closed shells, many with heavy atoms, G₀W₀ is off by a mean of 0.15 eV (1.3%) and at most 0.5 eV, which passes the limit of 3% that was set beforehand. Radicals' aren't checked.", "On 16 measured polarisabilities (of hydrides, halides, three metallocenes and OsO4), ωB97M-V is off by a mean of 0.31 Å³ (3.6%), which passes the limit of 6% that was set beforehand, as do its trends. It had no case like this one, so this counts as unchecked."], "vertical_ionisation_energy_eV": {"ωB97M-V": 7.82, "PBE0-D3(BJ)": 7.48, "r²SCAN-D4": 7.32, "B2GP-PLYP-D3(BJ)": 7.64}, "Hartree–Fock_orbitals_[binding_eV,kinetic_eV,electrons]": [[7.9, 31.1, 2, "moved to the ionisation energy"], [8.1, 30.0, 2], [8.8, 27.2, 2], [9.0, 25.8, 2], [12.9, 33.4, 4], [13.2, 35.8, 4], [13.4, 30.2, 2], [13.7, 31.8, 2], [14.1, 34.9, 4], [14.4, 30.4, 4], [14.7, 32.9, 6], [15.0, 26.3, 2], [15.8, 28.9, 4], [16.4, 25.6, 2], [16.9, 23.8, 2], [18.3, 29.5, 4], [19.4, 32.5, 4], [20.0, 34.7, 4], [22.9, 36.0, 4], [25.7, 40.3, 8], [28.5, 35.9, 4], [31.7, 37.2, 4], [305.4, 435.9, 28]], "BEB_cross_section_Å²": {"8 eV": 0.0408, "10 eV": 1.43, "12 eV": 3.12, "15 eV": 6.08, "20 eV": 13.2, "30 eV": 23.8, "50 eV": 32.6, "70 eV": 34.3, "100 eV": 33.2, "200 eV": 26.0, "500 eV": 15.1, "1000 eV": 9.15}, "its_peak": {"eV": 72, "Å²": 34.3}, "BEB_rate_coefficient_for_Maxwellian_electrons_m³_per_s": {"kT = 2 eV": {"value": 1.6e-15, "with_the_methods'_highest_and_lowest_ionisation_energies": [1.6e-15, 1.9e-15]}, "kT = 3 eV": {"value": 9.9e-15, "with_the_methods'_highest_and_lowest_ionisation_energies": [9.9e-15, 1.1e-14]}, "kT = 5 eV": {"value": 5.3e-14, "with_the_methods'_highest_and_lowest_ionisation_energies": [5.3e-14, 5.5e-14]}, "kT = 10 eV": {"value": 2.5e-13, "with_the_methods'_highest_and_lowest_ionisation_energies": [2.5e-13, 2.5e-13]}}, "on_G₀W₀'s_levels": {"G₀W₀_levels_[binding_eV,kinetic_eV,electrons,make-up]": [[8.0, 32.4, 4, "96% C 2p"], [8.7, 29.0, 2, "95% C 2p"], [8.8, 27.5, 2, "98% C 2p"], [12.1, 35.6, 8, "70% C 2p, 27% H 1s"], [12.4, 31.0, 2, "80% C 2p"], [12.8, 34.6, 4, "74% C 2p, 24% H 1s"], [12.9, 35.6, 2, "75% C 2p, 22% H 1s"], [13.3, 33.2, 8, "72% C 2p, 24% H 1s"], [13.6, 28.6, 4, "79% C 2p"], [14.5, 29.0, 4, "73% C 2p, 20% H 1s"], [15.1, 26.2, 2, "67% C 2p, 28% H 1s"], [15.6, 24.5, 2, "66% C 2p, 27% H 1s"], [16.5, 31.0, 4, "64% C 2p, 21% H 1s"], [17.4, 31.9, 4, "53% C 2p, 26% H 1s"], [17.8, 35.2, 4, "52% C 2p, 23% C 2s"], [20.3, 36.9, 4, "38% C 2s, 31% C 2p"], [22.1, 41.0, 8, "54% C 2s, 30% C 2p"], [24.5, 36.6, 4, "59% C 2s, 20% H 1s"], [26.6, 37.8, 4, "66% C 2s, 24% C 2p"], [279.4, 435.4, 28, "99% C 1s", "DFT's"]], "BEB_cross_section_Å²": {"8 eV": 0.0247, "10 eV": 1.44, "12 eV": 3.09, "15 eV": 7.38, "20 eV": 15.8, "30 eV": 27.9, "50 eV": 37.2, "70 eV": 38.8, "100 eV": 37.2, "200 eV": 28.9, "500 eV": 16.7, "1000 eV": 10.1}, "its_peak": {"eV": 70, "Å²": 38.8}, "BEB_rate_coefficient_for_Maxwellian_electrons_m³_per_s": {"kT = 2 eV": 1.8e-15, "kT = 3 eV": 1.1e-14, "kT = 5 eV": 6.2e-14, "kT = 10 eV": 2.9e-13}, "agreement": "Its first level, at 7.89 eV, is 1% above ωB97M-V's vertical ionisation energy. Its peak is 13% above that on Hartree–Fock's levels, and its rate at kT = 3 eV is 13% above theirs."}, "in_ωB97M-V": {"dipole_moment_D": 0.74, "mean_polarisability_Å³": 25.2}, "atoms_in_ωB97X-D3(BJ)_Å": "Mg 0.000 0.000 0.000; C 0.781 2.141 0.409; C 1.206 1.782 -0.904; C 2.632 1.690 -1.391; C 3.536 0.817 -0.518; C 0.033 1.593 -1.688; C -1.105 1.844 -0.870; C -0.641 2.185 0.426; H 1.436 2.374 1.251; H 3.055 2.708 -1.451; H 2.629 1.307 -2.425; H 3.170 -0.222 -0.484; H 3.571 1.189 0.518; H 4.568 0.798 -0.902; H 0.017 1.325 -2.746; H -2.148 1.790 -1.187; H -1.264 2.440 1.286; C 0.978 -1.823 1.051; C 0.685 -2.213 -0.286; C 1.683 -2.673 -1.322; C 1.544 -1.976 -2.678; C -0.730 -2.152 -0.442; C -1.302 -1.743 0.795; C -0.246 -1.536 1.719; H 1.976 -1.780 1.492; H 2.701 -2.520 -0.927; H 1.576 -3.763 -1.461; H 1.701 -0.890 -2.582; H 0.539 -2.129 -3.104; H 2.277 -2.361 -3.404; H -1.285 -2.407 -1.347; H -2.367 -1.614 0.997; H -0.352 -1.222 2.758", "run_times": ["ωB97X-D3(BJ) relaxations of a neutral species, with its vibrations, and its single points in four functionals and with spin–orbit coupling, and its ions at that structure, its Hartree–Fock orbitals and its dipole in small fields, in PySCF (33 atoms): 2,415 s on 16 vCPUs (AMD EPYC).", "ωB97X-D3(BJ) single points of a neutral and its cation, with the neutral's Hartree–Fock orbitals and G0W0 levels, in PySCF (33 atoms): 661 s on 32 vCPUs (Intel Xeon)."]}